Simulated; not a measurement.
{"formula": "In2AsP", "space_group": "P-4m2", "property": "point defect", "of": {"defect": "O on P's site"}, "method": {"name": "DD-RSH-CAM supercell at one k-point, with the atoms held where r²SCAN+rVV10 left them after a search in PBEsol, and corrected for its size", "program": "VASP 6.6.1, with our DFT code for the band gap and the permittivities, and pydefect 0.10.1 for the correction", "known_error": "Seventeen donors' levels were 0.19 eV from measured ones on average, but the six deeper than 0.1 eV were 0.4 off and the worst 1.7."}, "notes": ["Charges from +1 to −3 were calculated, in a supercell of 48 atoms whose images lie 11.2 Å apart. There, at one mean-value k-point, away from Γ, VASP relaxed 18 defect structures with PBEsol, and then, with r²SCAN+rVV10, the best at each charge that the defect held. A relaxation stops, often at its first step in the second functional, once it is predicted to gain under 4 meV more in the first or 8 meV in the second, and that gain is counted. One that runs out of steps may have up to 50 meV left. The size correction (after Kumagai and Oba) uses a static permittivity of 13.9 to 14.0 by axis.", "Only the nearest neighbours are listed, so longer bonds may be left out."], "caution": "Some of these results are doubtful; see the notes after them.", "values": {"host_band_gap_eV": 0.93, "stable_charges": [1, 0], "transition_levels": [{"charges": "+1/0", "above_valence_band_eV": 0.9, "below_conduction_band_eV": 0.03}]}, "structure": {"cell": {"a": 4.231, "c": 5.98}, "sites": [["In", "2g", 0, 0.5, 0.2578], ["As", "1a", 0, 0, 0], ["P", "1c", 0.5, 0.5, 0.5]], "relaxed_in": "r²SCAN+rVV10", "starting_structure": "a calculated one from the Materials Project"}, "ground_state": {"method": "r²SCAN+rVV10", "program": "our DFT code", "energy_above_hull_meV_per_atom": 5, "magnetic_order": "none"}, "notes_on_the_results": {"notes": ["VASP then ran DD-RSH-CAM on three of the defect's structures and on the perfect cell, with the atoms held. Those are the states that were stable in r²SCAN or might become so, and the hybrid hasn't tested any other charge. The valence-band top is the perfect cell's highest level, moved by r²SCAN's step from its k-point to the true top, and the gap of 0.9 eV is DD-RSH-CAM's by our DFT code. DD-RSH-CAM's share of exact exchange falls from 100% at short range to 9% at long range, which is the inverse of the crystal's electronic permittivity, and is half way between at 0.4 Å.", "As the Fermi level rises through the gap, the defect's charge goes from +1 to 0. (+1/0) lies 0.90 eV above the valence-band top and 0.03 eV below the conduction-band bottom. No negative state was found to be stable in the gap (though the crossing (0/−1) lies only 0.26 eV inside the conduction band).", "Counting from the valence-band top, the study from r²SCAN+rVV10's energies, in HSE06's gap of 0.9 eV, has (+1/0) at 0.80 eV. That puts (+1/0) 0.08 eV below HSE06's conduction-band bottom.", "At a charge of +1, it has 4 In at 2.31 to 2.36 Å, where P had 4 In at 2.56 Å. At a charge of 0, with one unpaired electron and 41% of the atoms' spin on four In, it has 4 In at 2.30 Å, where P had 4 In at 2.56 Å.", "Another form of this crystal is 3 meV per atom lower, so this one may be unstable to a distortion that this supercell can't hold.", "The remaining notes are on the crystal's structure and ground state.", "At its size, the gap in r²SCAN+rVV10 is typically 20 to 40% too narrow, by our tests, and can be under half the real one."]}, "run_times": {"this_property": ["Our DFT code, r²SCAN DFPT permittivity and Born charges with their ground state (4 atoms, 392 k-points, further k-points of its own for the field's response): 71 s on 4 vCPUs (AMD EPYC).", "Our DFT code, RPA@r²SCAN dielectric matrix at one q-point with its ground state (4 atoms, 4 k-points, 961 empty bands, 150 eV screening cutoff): 8 s on 16 vCPUs (AMD EPYC).", "Our DFT code, DD-RSH-CAM single point (4 atoms, 245 k-points): 38 s on 16 vCPUs (AMD EPYC).", "Our DFT code, r²SCAN single point, 2 runs (4 atoms): 4 s (96 k-points) and 6 s (392 k-points) on 4 vCPUs (AMD EPYC).", "Our DFT code, r²SCAN single point with band energies, 3 runs (4 atoms): from 6 s (216 k-points, bands at 3 k-points) to 10 s (216 k-points, bands at 123 k-points) on 4 vCPUs (AMD EPYC), summing to 22 s.", "Our DFT code, HSE06 single point (4 atoms, 245 k-points): 21 s on 16 vCPUs (AMD EPYC).", "Our DFT code, r²SCAN DFPT Γ-point phonons, permittivity and Born charges with their ground state (4 atoms, 392 k-points, further k-points of its own for the field's response): 32 s on 16 vCPUs (AMD EPYC).", "pydefect, finite-size charge corrections, 22 runs: 2 s each on 4 vCPUs (AMD EPYC), summing to 44 s.", "Its runs, timed or not, include those on the perfect crystal, and the semilocal search for the defect's structures."]}}